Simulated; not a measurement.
{"formula": "Cd2TeS", "space_group": "I-42d", "property": "phonon spectrum", "method": {"name": "harmonic phonons by finite displacements in r²SCAN+rVV10", "program": "The DFT code for the forces and phonopy 4.13 for the interpolation, with our own scripts for the force constants and sums", "known_error": "In our tests of r²SCAN on insulators without moments, the highest optical frequency at Γ, without any longitudinal shift, was typically 1.3% from the measured one (91 crystals) and the entropy at 298 K 1.2% (62), with nine in ten within about 6 and 4%, but one soft polar mode was 30% too low."}, "notes": ["The force constants are from frozen waves at 4 distinct wavevectors, on a superlattice that is at least 12 Å across.", "The LO–TO splitting is from Born charges and ε∞ found by perturbation theory with r²SCAN.", "The optical frequencies at Γ are without the shift of the longitudinal modes.", "The sums over the modes are given whether or not the crystal survives to each temperature, and leave out anharmonicity and thermal expansion.", "An instability between the calculated wavevectors could be missed, as could a weak one to a uniform strain.", "The Debye temperature is that of a Debye spectrum with the same mean frequency, and can lie far from the usual one, which rests on the sound waves.", "The dispersion's lines are in the reciprocal axes of the conventional cell, and run from Γ up to the wave that doubles the primitive cell. A point with * is interpolated, which is least sure for the lowest branches, and can make a real mode imaginary. At ζ = 0 the longitudinal modes have their shift for that direction.", "Wavevectors q are in the reciprocal axes of the conventional cell.", "The values leave out spin–orbit coupling.", "The remaining notes are on the crystal's structure and ground state.", "Without spin–orbit coupling, a narrow gap in r²SCAN+rVV10 of a compound of Sb, Te, Hg or Tl can be too wide as well as too narrow.", "With spin–orbit coupling a gap in r²SCAN+rVV10 is usually too narrow, so it needn't be nearer the real one than the gap without."], "caution": "The crystal's structure or ground state is in some doubt; see the notes after the results.", "structure": {"cell": {"a": 6.185, "c": 12.311}, "sites": [["Cd", "8d", 0.2867, 0.25, 0.125], ["Te", "4a", 0, 0, 0], ["S", "4b", 0, 0, 0.5]], "relaxed_in": "r²SCAN+rVV10", "starting_structure": "a calculated one from the Alexandria database"}, "values": {"has_imaginary_modes": false, "highest_frequency_cm-1": 288, "optical_frequencies_at_gamma_cm-1": [39, 39, 55, 55, 58, 61, 123, 125, 142, 142, 142, 144, 148, 151, 151, 246, 246, 259, 270, 270, 274], "highest_longitudinal_frequency_at_gamma_cm-1": 288, "frequencies_at_zone_boundary_cm-1": {"q = (1/2, 1/2, 0)": [31, 31, 32, 32, 39, 39, 58, 58, 108, 108, 122, 122, 143, 143, 151, 151, 153, 153, 255, 255, 261, 261, 272, 272], "q = (0, 0, 1)": [33, 33, 38, 38, 40, 40, 48, 48, 90, 90, 137, 137, 145, 145, 148, 148, 156, 156, 256, 256, 260, 260, 280, 280], "q = (1/2, 0, 1/2)": [33, 37, 42, 45, 49, 49, 59, 64, 91, 98, 114, 126, 142, 146, 147, 150, 153, 162, 254, 257, 265, 268, 276, 279]}, "dispersion_cm-1": {"(ζ, 0, 0)": {"ζ = 0": [0, 0, 0, 39, 39, 55, 55, 58, 61, 123, 125, 142, 142, 144, 148, 148, 151, 159, 246, 259, 263, 270, 274, 283], "ζ = 1/4*": [21, 26, 41, 42, 44, 53, 55, 57, 61, 118, 121, 137, 142, 145, 145, 150, 152, 160, 250, 258, 262, 271, 274, 281], "ζ = 1/2*": [34, 36, 39, 44, 47, 54, 57, 64, 86, 107, 108, 129, 143, 143, 146, 151, 154, 161, 257, 259, 260, 272, 274, 279], "ζ = 3/4*": [34, 38, 39, 43, 45, 47, 51, 56, 94, 94, 120, 133, 145, 145, 146, 151, 154, 159, 257, 260, 260, 262, 277, 279], "ζ = 1": [33, 33, 38, 38, 40, 40, 48, 48, 90, 90, 137, 137, 145, 145, 148, 148, 156, 156, 256, 256, 260, 260, 280, 280]}, "(ζ, ζ, 0)": {"ζ = 0": [0, 0, 0, 39, 39, 55, 55, 58, 61, 123, 125, 142, 142, 144, 148, 148, 151, 159, 246, 259, 263, 270, 274, 283], "ζ = 1/8*": [14, 20, 32, 39, 43, 54, 55, 57, 60, 121, 124, 140, 142, 144, 148, 149, 151, 159, 248, 258, 264, 269, 274, 282], "ζ = 1/4*": [24, 36, 38, 42, 46, 51, 56, 56, 67, 118, 121, 133, 142, 142, 149, 150, 152, 157, 251, 258, 264, 267, 274, 278], "ζ = 3/8*": [32, 32, 35, 40, 40, 44, 55, 58, 89, 118, 121, 124, 143, 143, 150, 151, 152, 155, 252, 257, 263, 263, 273, 274], "ζ = 1/2": [31, 31, 32, 32, 39, 39, 58, 58, 108, 108, 122, 122, 143, 143, 151, 151, 153, 153, 255, 255, 261, 261, 272, 272]}, "(0, 0, ζ)": {"ζ = 0": [0, 0, 0, 39, 39, 55, 55, 58, 61, 123, 125, 142, 142, 144, 148, 151, 151, 156, 246, 246, 270, 270, 274, 288], "ζ = 1/4*": [11, 11, 23, 39, 39, 54, 54, 57, 57, 123, 128, 138, 142, 142, 151, 151, 152, 156, 247, 247, 269, 269, 274, 287], "ζ = 1/2*": [21, 21, 40, 40, 42, 52, 52, 52, 54, 120, 133, 133, 143, 143, 150, 150, 155, 156, 250, 250, 266, 266, 275, 285], "ζ = 3/4*": [29, 29, 39, 39, 40, 45, 50, 50, 70, 107, 135, 137, 144, 144, 149, 149, 155, 156, 253, 253, 263, 263, 277, 283], "ζ = 1": [33, 33, 38, 38, 40, 40, 48, 48, 90, 90, 137, 137, 145, 145, 148, 148, 156, 156, 256, 256, 260, 260, 280, 280]}}, "density_of_states": {"bin_width_cm-1": 20, "percent_of_modes": [0, 13, 19, 2, 2, 8, 5, 24, 1, 0, 0, 0, 8, 16, 1]}, "mean_frequency_cm-1": 137, "mean_frequency_by_element_cm-1": {"Cd": 97, "Te": 110, "S": 243}, "debye_temperature_of_the_mean_frequency_K": 262, "widest_gap_cm-1": 84, "branch_groups": [{"branches": 18, "range_cm-1": [0, 162], "kinetic_energy_percent": {"Cd": 63, "Te": 33}}, {"branches": 6, "range_cm-1": [246, 288], "kinetic_energy_percent": {"S": 89, "Cd": 11}}], "zero_point_energy_meV_per_atom": 25.4, "vibrational_free_energy_meV_per_atom": {"50 K": 24, "100 K": 17, "200 K": -11, "298 K": -49, "600 K": -210, "1000 K": -483}, "vibrational_entropy_J_per_K_mol_atoms": {"50 K": 8.6, "100 K": 18.6, "200 K": 32.7, "298 K": 42.0, "600 K": 59.0, "1000 K": 71.6}, "isochoric_heat_capacity_J_per_K_mol_atoms": {"50 K": 11.0, "100 K": 17.8, "200 K": 22.5, "298 K": 23.8, "600 K": 24.6, "1000 K": 24.8}, "isochoric_specific_heat_at_298_K_J_per_g_K": 0.247, "mean_on_site_force_constant_N_per_m": {"Cd": 85, "Te": 111, "S": 120}, "rms_displacement_along_one_axis_at_298_K_Å": {"Cd": 0.146, "Te": 0.129, "S": 0.124}, "rms_displacement_along_one_axis_at_0_K_Å": {"Cd": 0.048, "Te": 0.042, "S": 0.054}, "rms_displacement_by_axis_at_298_K_Å": {"Cd": {"c": 0.145, "perpendicular to c": 0.146}, "Te": {"c": 0.132, "perpendicular to c": 0.128}, "S": {"c": 0.121, "perpendicular to c": 0.126}}}, "ground_state": {"method": "r²SCAN+rVV10", "program": "dft", "energy_above_hull_meV_per_atom": 19, "magnetic_order": "none"}, "notes_on_the_results": {"notes": ["The zone's boundary is listed only where a wave doubles the cell. The softest mode there has 59% of its kinetic energy on Cd and 37% on Te.", "The remaining notes are on the crystal's structure and ground state.", "Learned potentials relaxed some other structures of this formula and put them higher, and DFT didn't calculate them, so one may still be lower."]}, "run_times": {"this_property": ["r²SCAN+rVV10 single point (8 atoms, 128 k-points): 21 s on 4 vCPUs (AMD EPYC).", "r²SCAN+rVV10 single point, 30 runs: from 10 s (8 atoms, 128 k-points) to 30 s (16 atoms, 64 k-points) on 16 vCPUs (AMD EPYC), summing to 9.8 min.", "r²SCAN DFPT permittivity and Born charges with their ground state (8 atoms, 5×5×5 k-mesh, 7×7×7 k-mesh for the density and further k-points of its own for the field's response): 42 s on 16 vCPUs (AMD EPYC).", "phonopy, phonon spectrum and thermal properties from given force constants (8 atoms): 2 s on 4 vCPUs (Intel Xeon).", "phonopy, phonon density of states from given force constants (8 atoms): 2 s on 4 vCPUs (Intel Xeon).", "phonopy, phonon dispersion from given force constants (8 atoms): 1 s on 4 vCPUs (Intel Xeon).", "Together these used 2.8 vCPU-hours."]}}